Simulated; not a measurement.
{"formula": "CoMnO4", "space_group": "C2/c", "property": "altermagnetism and spin splitting", "method": {"name": "r²SCAN+U (U = 2.3 eV on Co and 1.7 eV on Mn)", "program": "dft", "known_error": "Its classing of a given order agreed with a second analysis for all 137 antiferromagnets in our tests, so it is as sure as the calculated order and structure."}, "notes": ["These values belong to the calculated collinear order, which may well not be the real one, and another order would have others.", "The remaining notes are on the crystal's structure and ground state.", "In our tests on oxides, the gap in r²SCAN with a U missed measured ones by 0.5 eV on average, and was about as often too wide as too narrow.", "r²SCAN+U can choose the wrong magnetic order, or give one to a crystal that really has none.", "With a U, an order of the d orbitals can distort a crystal far more than it really does."], "structure": {"cell": {"a": 7.929, "b": 7.902, "c": 5.622, "beta": 133.99}, "sites": [["Co", "4a", 0, 0, 0], ["Mn", "4c", 0.25, 0.25, 0], ["O", "8f", 0.0044, 0.2358, 0.5301], ["O", "8f", 0.2183, 0.0111, 0.9699]], "relaxed_in": "r²SCAN+U (U = 2.3 eV on Co and 1.7 eV on Mn)", "starting_structure": "a calculated one from the Materials Project"}, "values": {"is_altermagnet": false, "largest_spin_moment_within_a_sphere_μB": 2.64, "best_other_order_less_best_altermagnet_meV_per_magnetic_atom": -4.4}, "ground_state": {"method": "r²SCAN+U", "program": "dft", "energy_above_hull_meV_per_atom": 152, "magnetic_order": "antiferromagnetic"}, "notes_on_the_results": {"notes": ["In the calculated order, spins are opposed in half of the Co–Co pairs at 2.81 Å and in half of the Co–Mn pairs at 2.83 Å. The real crystal's pattern can be another.", "It isn't an altermagnet, since a translation takes one spin's atoms to the other's, which makes the two spins' bands the same at every k-point. Of the orders that were searched, the best altermagnet lies 4.4 meV per Co or Mn atom higher. That compares the best order of each sort on the structure and k-points of the search's rougher runs, and so leaves out what each gains by relaxing.", "The remaining notes are on the crystal's structure and ground state.", "The crystal's relaxation began in space group Imma with 12 atoms in the primitive cell, and didn't keep that symmetry.", "Another structure of this formula, one from the Materials Project in space group Cmmm, lies 48 meV per atom below the crystal."]}}